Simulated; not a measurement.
{"material": "YIr₂ on GaN(10-10)", "family": "contacts to nitride semiconductors", "design": {"semiconductor": "GaN", "face": "(10-10)", "contact": "YIr2"}, "name": "YIr₂ on GaN(10-10)", "semiconductor": "GaN", "semiconductor_face": "(10-10)", "contact": "YIr2", "contact_structure": "relaxed from COD 2310885", "contact_space_group": "Fd-3m", "spin": "none, so any magnetic order is left out", "terminating_element": null, "segregated_element": null, "method": "Periodic cells of alternating semiconductor and contact, each with two interfaces and its own orientation of the contact, which takes the strain. The learned potential PET-MAD chose each cell's endings and arrangement. Our DFT code then relaxed all but the semiconductor's middle in r²SCAN (PAW, 480 eV). A barrier joins r²SCAN's Fermi level to the bulk's HSE06 band edges through the electrostatic potential in that middle, with spin–orbit coupling in the valence edge. It and the interface energy are means of the cell's two interfaces. The interface energy is against the bulk semiconductor and the strained contact, whose strain energy is the learned potential's, at the chemical potentials given, which are in the middle of any range that is left free, and against the pure element for any added atoms. That with no reservoir has each cell at the potentials that favour it least, of those that the two crystals allow. A relaxation has settled once its forces are under 0.12 eV/Å and the next step promises under 0.03 eV, or once they are under 0.35 eV/Å and two steps have gained under 0.03 eV.", "check_against_measurements": {"summary": "This method failed its comparison with measurements on such contacts. Against published electron barriers of 13 contacts on GaN and AlN, it was 1.16 eV off (root mean square), though studies of n-type and p-type layers differ by more than that among themselves. Within one study, the difference between two contacts was 1.00 eV off, which is worse than the 0.42 eV of predicting none. AlGaN₂, BN, most compounds and interface energies are unchecked. That comparison came before the search was made to favour stoichiometric faces, and a rerun of most of its cases was still worse than predicting none. The calculated gaps of GaN and AlN are 3.15 and 5.61 eV, against a measured 3.43 (Liu et al., MRS Proceedings) and 6.02 (Physical Review B 82, 075208, 2010). So these values are this method's, and aren't known to be a real contact's.", "properties": {}}, "notes": ["every interface is clean and at 0 K; the search lets the outer 3 to 4 Å of each crystal mix, which for a reactive metal can take up most or all of the contact, as that may be only 11 Å thick", "the search is short and can miss the lowest arrangement, and the barriers have no image lowering or band bending", "the k-mesh is shifted to leave out the zone's centre, so states at a band's very edge aren't sampled; a negative barrier means that the Fermi level lies in the band, and its size is rough", "VASP supplied the band edges' small steps from the k-mesh to the true extrema, and the spin–orbit shift", "in choosing the cells, any more or less N than a stoichiometric face has was priced at whichever end of the semiconductor's range of chemical potentials favours it least"], "caution": "Some of these results are doubtful; see the notes after them.", "electron_barrier_eV": 1.55, "hole_barrier_eV": 1.6, "hse06_band_gap_eV": 3.15, "interface_energy_J_per_m2": 1.1, "interface_energy_with_no_reservoir_J_per_m2": 1.74, "values_are": "means over the cells", "cells_without_a_result": 0, "barrier_standard_error_eV": 0.27, "barrier_standard_error_is": "from the 0.27 eV by which such a contact's cells usually scatter", "chemical_potentials_against_the_elements_eV": {"Ga": -0.65, "N": -0.65, "Y": -1.33, "Ir": -0.66}, "cells": [{"contact_face": "(111)", "contact_strains_percent": [3.6, -2.6], "area_angstrom2": 49.7, "formula": "Ga47Ir26N47Y16", "electron_barrier_eV": 1.55, "hole_barrier_eV": 1.6, "interface_energy_J_per_m2": 1.1, "rough_electron_barriers_at_the_semiconductors_upper_and_lower_faces_from_the_field_in_its_middle_eV": [1.72, 1.39], "k_mesh": [6, 4, 1], "largest_force_eV_per_angstrom": 0.068, "relaxation_settled": true, "thickest_mixed_layer_angstrom": 2.4, "contact_atoms": 42, "contact_atoms_over_3.6_angstrom_from_the_semiconductors": 27, "structure_from_the_learned_potential": {"lattice_angstrom": [[0.0, 5.194, 0.0], [-9.565, 0.0, 0.0], [-4.161, -0.094, 37.857]], "species": ["Ir", "Ir", "Ir", "Ir", "Ir", "Ir", "Y", "Y", "Ir", "Y", "Ir", "Y", "N", "Ga", "Ga", "N", "Ga", "Ga", "N", "N", "Ga", "N", "N", "Ga", "N", "Ga", "N", "Ga", "Ga", "Ga", "Ga", "N", "N", "N", "Ga", "N", "Ga", "N", "Ga", "N", "Ga", "N", "Ga", "N", "Ga", "N", "Ga", "N", "Ga", "N", "Ga", "N", "Ga", "N", "Ga", "N", "Ga", "N", "Ga", "N", "Ga", "N", "Ga", "N", "Ga", "N", "Ga", "N", "Ga", "N", "Ga", "N", "Ga", "N", "Ga", "N", "Ga", "N", "Ga", "N", "Ga", "N", "N", "N", "Ga", "Ga", "Ga", "N", "N", "N", "Ga", "Ga", "Ga", "N", "N", "N", "Ga", "N", "Ga", "Ga", "N", "Ga", "Ga", "N", "N", "Y", "Y", "Ir", "Ir", "Y", "Ga", "Y", "Ir", "Ir", "Ir", "Ir", "Ir", "Ir", "Y", "Y", "Ir", "Ir", "Y", "Y", "Ir", "Ir", "Ir", "Ir", "Ir", "Ir", "Y", "Y", "Ir", "Ir", "Y", "Y"], "cartesian_positions_angstrom": [[-1.223, 1.707, -14.614], [-1.164, 4.293, -14.601], [-3.656, 3.025, -14.462], [-5.994, 1.736, -14.358], [-8.391, 0.372, -14.336], [-6.046, 4.304, -14.253], [-3.837, 0.439, -12.894], [-8.194, 2.879, -12.714], [-0.697, 0.402, -12.431], [-1.998, 2.996, -11.976], [-4.926, 3.258, -11.73], [-8.014, 0.168, -10.489], [-7.999, 2.978, -10.39], [-1.556, 0.058, -10.074], [-4.766, 5.05, -10.023], [-1.614, 3.297, -9.853], [-6.316, 2.624, -9.402], [-3.244, 2.576, -9.195], [-3.21, 0.63, -9.182], [-6.251, 0.682, -9.178], [-9.55, 2.61, -9.164], [-0.032, 0.683, -9.054], [-6.371, 3.241, -7.471], [-6.371, 5.202, -7.364], [-3.238, 3.23, -7.359], [-3.19, 5.185, -7.326], [-9.536, 3.248, -7.322], [-9.562, 5.193, -7.292], [-7.941, 2.6, -6.457], [-1.596, 2.596, -6.453], [-4.819, 2.59, -6.453], [-7.945, 0.645, -6.421], [-4.788, 0.636, -6.424], [-1.609, 0.639, -6.412], [-4.784, -0.002, -4.591], [-4.791, 3.234, -4.61], [-1.598, -0.002, -4.582], [-1.598, 3.236, -4.607], [-7.964, -0.0, -4.59], [-7.961, 3.237, -4.608], [-6.377, 2.599, -3.682], [-6.377, 0.642, -3.682], [-3.188, 2.599, -3.682], [-3.188, 0.642, -3.682], [0.0, 2.599, -3.682], [0.0, 0.642, -3.682], [-3.188, 0.002, -1.841], [-3.188, 3.239, -1.841], [0.0, 0.002, -1.841], [0.0, 3.239, -1.841], [-6.377, 0.002, -1.841], [-6.377, 3.239, -1.841], [-4.783, 2.599, -0.92], [-4.783, 0.642, -0.92], [-1.594, 2.599, -0.92], [-1.594, 0.642, -0.92], [-7.971, 2.599, -0.92], [-7.971, 0.642, -0.92], [-1.594, 0.002, 0.92], [-1.594, 3.239, 0.92], [-7.971, 0.002, 0.92], [-7.971, 3.239, 0.92], [-4.783, 0.002, 0.92], [-4.783, 3.239, 0.92], [-3.188, 2.599, 1.841], [-3.188, 0.642, 1.841], [0.0, 2.599, 1.841], [0.0, 0.642, 1.841], [-6.377, 2.599, 1.841], [-6.377, 0.642, 1.841], [0.0, 0.002, 3.682], [0.0, 3.239, 3.682], [-6.377, 0.002, 3.682], [-6.377, 3.239, 3.682], [-3.188, 0.002, 3.682], [-3.188, 3.239, 3.682], [-1.594, 2.597, 4.584], [-1.6, 0.643, 4.597], [-7.972, 2.599, 4.586], [-7.971, 0.644, 4.597], [-4.78, 2.602, 4.611], [-4.778, 0.642, 4.608], [-1.596, 3.246, 6.403], [-7.978, 3.248, 6.41], [-1.606, 5.198, 6.44], [-7.975, 5.204, 6.442], [-4.764, 5.199, 6.454], [-4.774, 3.238, 6.467], [-6.357, 0.653, 7.344], [-0.021, 0.657, 7.341], [-0.006, 2.611, 7.322], [-6.407, 2.605, 7.349], [-3.151, 2.603, 7.363], [-3.186, 0.644, 7.415], [-0.018, 3.294, 9.131], [-6.53, 3.273, 9.155], [-6.399, 5.199, 9.173], [-3.01, 3.261, 9.171], [-0.027, 5.232, 9.196], [-3.116, 5.198, 9.283], [-7.977, 0.702, 9.976], [-8.078, 2.648, 10.154], [-1.472, 2.621, 10.186], [-4.788, 0.375, 10.268], [-1.561, 0.659, 10.257], [-4.766, 2.729, 10.345], [-7.873, 0.26, 12.118], [-4.82, 0.107, 12.384], [-9.351, 2.957, 12.466], [-1.674, 0.482, 12.575], [-3.169, 3.14, 12.744], [-6.256, 2.89, 13.353], [-3.893, 1.574, 14.614], [-1.502, 2.958, 14.638], [-8.766, 1.62, 14.689], [-6.295, 0.331, 14.772], [-8.731, 4.217, 14.771], [-3.996, 4.237, 14.855], [-1.548, 0.334, 16.181], [-6.34, 2.921, 16.452], [-7.927, 0.349, 16.875], [-3.083, 2.876, 16.88], [-9.514, 2.921, 17.44], [-4.65, 0.326, 17.44], [-7.061, 1.616, 19.048], [-2.258, 4.204, 19.07], [-7.079, 4.23, 19.033], [-2.285, 1.595, 19.127], [-9.465, 0.32, 19.092], [-4.662, 2.915, 19.061], [-9.455, 2.926, 20.76], [-4.625, 0.313, 20.674], [-6.326, 2.937, 21.187], [-1.38, 0.313, 21.336], [-7.796, 0.32, 21.741], [-2.992, 2.905, 21.829]]}, "structure_relaxed_in_r2scan": {"lattice_angstrom": [[0.0, 5.194, 0.0], [-9.565, 0.0, 0.0], [-4.149, -0.099, 37.838]], "species": ["Ir", "Ir", "Ir", "Ir", "Ir", "Ir", "Y", "Y", "Ir", "Y", "Ir", "Y", "N", "Ga", "Ga", "N", "Ga", "Ga", "N", "N", "Ga", "N", "N", "Ga", "N", "Ga", "N", "Ga", "Ga", "Ga", "Ga", "N", "N", "N", "Ga", "N", "Ga", "N", "Ga", "N", "Ga", "N", "Ga", "N", "Ga", "N", "Ga", "N", "Ga", "N", "Ga", "N", "Ga", "N", "Ga", "N", "Ga", "N", "Ga", "N", "Ga", "N", "Ga", "N", "Ga", "N", "Ga", "N", "Ga", "N", "Ga", "N", "Ga", "N", "Ga", "N", "Ga", "N", "Ga", "N", "Ga", "N", "N", "N", "Ga", "Ga", "Ga", "N", "N", "N", "Ga", "Ga", "Ga", "N", "N", "N", "Ga", "N", "Ga", "Ga", "N", "Ga", "Ga", "N", "N", "Y", "Y", "Ir", "Ir", "Y", "Ga", "Y", "Ir", "Ir", "Ir", "Ir", "Ir", "Ir", "Y", "Y", "Ir", "Ir", "Y", "Y", "Ir", "Ir", "Ir", "Ir", "Ir", "Ir", "Y", "Y", "Ir", "Ir", "Y", "Y"], "cartesian_positions_angstrom": [[-1.193, 1.709, -14.613], [-1.199, 4.317, -14.594], [-3.689, 3.02, -14.462], [-6.006, 1.713, -14.38], [-8.424, 0.371, -14.342], [-6.036, 4.29, -14.248], [-3.841, 0.444, -12.899], [-8.195, 2.899, -12.712], [-0.725, 0.421, -12.416], [-1.997, 3.004, -11.987], [-4.907, 3.258, -11.685], [-8.024, 0.195, -10.494], [-8.004, 2.981, -10.399], [-1.55, 0.072, -10.079], [-4.754, 5.084, -10.038], [-1.604, 3.302, -9.863], [-6.314, 2.62, -9.398], [-3.246, 2.588, -9.21], [-3.204, 0.644, -9.171], [-6.265, 0.677, -9.18], [-9.552, 2.603, -9.156], [-0.017, 0.671, -9.044], [-6.371, 3.242, -7.479], [-6.369, 5.202, -7.362], [-3.234, 3.234, -7.364], [-3.19, 5.19, -7.325], [-9.534, 3.244, -7.318], [-9.557, 5.188, -7.283], [-7.939, 2.596, -6.457], [-1.598, 2.594, -6.454], [-4.815, 2.593, -6.456], [-7.941, 0.645, -6.418], [-4.788, 0.64, -6.424], [-1.608, 0.64, -6.409], [-4.785, -0.0, -4.592], [-4.791, 3.237, -4.612], [-1.599, -0.001, -4.582], [-1.598, 3.238, -4.609], [-7.963, -0.001, -4.588], [-7.96, 3.238, -4.61], [-6.377, 2.599, -3.682], [-6.377, 0.642, -3.682], [-3.188, 2.599, -3.682], [-3.188, 0.642, -3.682], [0.0, 2.599, -3.682], [0.0, 0.642, -3.682], [-3.188, 0.002, -1.841], [-3.188, 3.239, -1.841], [0.0, 0.002, -1.841], [0.0, 3.239, -1.841], [-6.377, 0.002, -1.841], [-6.377, 3.239, -1.841], [-4.783, 2.599, -0.92], [-4.783, 0.642, -0.92], [-1.594, 2.599, -0.92], [-1.594, 0.642, -0.92], [-7.971, 2.599, -0.92], [-7.971, 0.642, -0.92], [-1.594, 0.002, 0.92], [-1.594, 3.239, 0.92], [-7.971, 0.002, 0.92], [-7.971, 3.239, 0.92], [-4.783, 0.002, 0.92], [-4.783, 3.239, 0.92], [-3.188, 2.599, 1.841], [-3.188, 0.642, 1.841], [0.0, 2.599, 1.841], [0.0, 0.642, 1.841], [-6.377, 2.599, 1.841], [-6.377, 0.642, 1.841], [0.0, 0.002, 3.682], [0.0, 3.239, 3.682], [-6.377, 0.002, 3.682], [-6.377, 3.239, 3.682], [-3.188, 0.002, 3.682], [-3.188, 3.239, 3.682], [-1.596, 2.596, 4.584], [-1.6, 0.643, 4.598], [-7.972, 2.597, 4.584], [-7.971, 0.644, 4.595], [-4.78, 2.601, 4.616], [-4.777, 0.642, 4.608], [-1.598, 3.245, 6.402], [-7.976, 3.247, 6.402], [-1.605, 5.195, 6.44], [-7.976, 5.199, 6.437], [-4.765, 5.196, 6.454], [-4.77, 3.237, 6.472], [-6.361, 0.651, 7.335], [-0.019, 0.656, 7.337], [-0.004, 2.606, 7.313], [-6.409, 2.602, 7.347], [-3.145, 2.6, 7.371], [-3.185, 0.643, 7.417], [-0.013, 3.289, 9.11], [-6.53, 3.266, 9.15], [-6.405, 5.197, 9.163], [-2.997, 3.249, 9.193], [-0.021, 5.225, 9.188], [-3.119, 5.193, 9.278], [-7.98, 0.702, 9.988], [-8.088, 2.66, 10.18], [-1.436, 2.626, 10.214], [-4.794, 0.385, 10.271], [-1.562, 0.654, 10.262], [-4.775, 2.738, 10.346], [-7.84, 0.27, 12.119], [-4.866, 0.156, 12.378], [-9.32, 2.949, 12.506], [-1.668, 0.462, 12.531], [-3.194, 3.119, 12.78], [-6.263, 2.887, 13.381], [-3.9, 1.568, 14.63], [-1.495, 2.942, 14.619], [-8.763, 1.637, 14.744], [-6.304, 0.345, 14.838], [-8.752, 4.229, 14.779], [-4.021, 4.225, 14.869], [-1.573, 0.323, 16.153], [-6.338, 2.915, 16.5], [-7.946, 0.334, 16.896], [-3.066, 2.872, 16.908], [-9.535, 2.915, 17.441], [-4.629, 0.317, 17.457], [-7.067, 1.606, 19.058], [-2.263, 4.202, 19.071], [-7.063, 4.235, 19.042], [-2.28, 1.586, 19.147], [-9.468, 0.312, 19.096], [-4.658, 2.913, 19.078], [-9.448, 2.918, 20.732], [-4.619, 0.31, 20.669], [-6.326, 2.926, 21.193], [-1.382, 0.292, 21.336], [-7.786, 0.318, 21.718], [-2.98, 2.905, 21.835]]}}], "notes_on_the_results": {"notes": ["in its cell the two crystals have mixed, so the interface isn't abrupt: the barrier there is that of the mixed layer found, and not of the contact's own crystal and face, and the interface energy includes the heat of that reaction, as far as this thin cell and short search let it go", "the search could add or remove atoms at the chemical potentials given, as if from a reservoir, and the interface energy includes what that gained; had the two crystals been their only source, with pure elements left over, the same cells would give 1.74 J/m², or less if those elements reacted in turn"]}, "run_times": ["structure search with the learned potential PET-MAD (136 atoms): 419 s on 16 vCPUs (Intel Xeon).", "r²SCAN relaxation in our DFT code (136 atoms): 225 s on 16 vCPUs (AMD EPYC).", "r²SCAN single point in our DFT code (136 atoms): 1,217 s on 16 vCPUs (AMD EPYC)."]}